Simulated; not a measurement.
{"formula": "Ba2SiP4", "space_group": "Pnma", "property": "Bader charges", "method": {"name": "r²SCAN+rVV10, with Bader's analysis of the density", "program": "our DFT code", "known_error": "In our tests on over 100 crystals, our DFT code's and VASP's mean charges of an element differed by 0.01 e in the median, and by about 0.3 e at most, in perchlorates, where our DFT code's match a calculation with all the electrons."}, "notes": ["Sites are numbered by element in the order of the structure's list, and are given only where an element's atoms differ by 0.05 e or more.", "A Bader charge is not an oxidation state: in a salt it's usually smaller, and in an alloy it also counts how the atoms share the space.", "Our own script averages the atoms' charges, and gives any maximum of the density on a bond between two like atoms of a non-metal or metalloid to those atoms.", "The remaining notes are on the crystal's structure and ground state.", "The gap in r²SCAN+rVV10 is typically 20 to 30% too narrow, by our tests."], "caution": "The crystal's structure or ground state is in some doubt; see the notes after the results.", "values": {"mean_charges_e": {"Ba": 1.38, "Si": 2.02, "P": -1.2}, "charges_of_unlike_sites_e": {"P1": -1.23, "P2": -1.15, "P3": -1.24, "P4": -1.16}, "mean_basin_volumes_Å3": {"Ba": 27.4, "Si": 8.9, "P": 29.5}}, "structure": {"cell": {"a": 12.391, "b": 14.637, "c": 8.006}, "sites": [["Ba", "4c", 0.0627, 0.25, 0.2306], ["Ba", "4c", 0.2363, 0.25, 0.7252], ["Ba", "8d", 0.1513, 0.513, 0.8829], ["Si", "8d", 0.04, 0.616, 0.3861], ["P", "8d", 0.0204, 0.6738, 0.1282], ["P", "8d", 0.1, 0.0168, 0.2836], ["P", "8d", 0.1263, 0.1002, 0.5072], ["P", "8d", 0.1621, 0.6727, 0.5711]], "relaxed_in": "r²SCAN+rVV10", "starting_structure": "a calculated one from the Open Quantum Materials Database"}, "ground_state": {"method": "r²SCAN+rVV10", "program": "our DFT code", "energy_above_hull_meV_per_atom": 11, "magnetic_order": "none"}, "notes_on_the_results": {"notes": ["The remaining notes are on the crystal's structure and ground state.", "The crystal lies 11 meV per atom above another structure of this formula, one from our own calculations in space group I-42d."]}, "run_times": {"this_property": ["Our DFT code, r²SCAN+rVV10 single point with Bader charges (56 atoms, 45 k-points): 75 s on 16 vCPUs (AMD EPYC)."]}}